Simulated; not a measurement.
{"formula": "Na2MnPa2Se6", "space_group": "C2/m", "property": "relaxed structure and formation energy", "method": {"name": "r²SCAN+rVV10", "program": "dft", "known_error": "On compounds of Pa to Cm in our tests, with or without rVV10, it missed over 50 measured formation enthalpies by 0.07 to 0.08 eV per atom and 147 volumes by 2.2% on average. Its competing phases and elements may have used any of our builds. Put on one zero, their energies agreed within 0.13 meV per atom in nine of ten, but about one magnetic run in fifty ended in another state."}, "notes": ["A learned potential took the relaxation's first steps, and DFT finished it. No distortion of lower symmetry was looked for, except any that an order of spins or orbitals brings, so the crystal may be unstable against one.", "The values with spin–orbit coupling rest on a further run, with no atom moved and the spins started along c. All the others leave it out. With Pa to Cm we haven't tested the coupling's effect on the formation energy against measurement, and it can differ much between functionals and between programs.", "The hull is built from a list of measured and predicted phases of these elements, in the same method. Most of those were relaxed by a learned potential and then loosely by DFT, which in a few left the potential's cell as it was.", "In our tests the cohesive energies of 22 transition metals missed by 0.4 eV per atom on average, and a compound carries its elements' errors in proportion.", "In our tests the cohesive energies of Th to Cm missed by up to 1 eV per atom.", "A label such as Se1 counts that element's sites, in the structure's order.", "Our list of phases has no other structure of this formula, so none was compared.", "Few compounds of Pa have been made, so a missing competing phase is likelier than usual.", "A partly filled 5f shell has several states in r²SCAN, and a calculation can end in one that is up to 0.1 eV per atom above the lowest, with another gap and another ranking of the magnetic orders.", "The moments on protactinium are the spins alone, without the orbital moment, which opposes the spin and is usually as large or larger. The real moments on protactinium, and their order, may be quite different, or they may vanish.", "Protactinium has no stable isotope, so this crystal is radioactive.", "Its gap is called direct or indirect in the zone of the magnetic cell, which is twice as large as the crystal's primitive cell and folds its bands. r²SCAN puts the filled 5f levels of protactinium too high and the empty ones too low, so the real gap may be much wider than r²SCAN's.", "With spin–orbit coupling a gap in r²SCAN+rVV10 is usually too narrow, so it needn't be nearer the real one than the gap without.", "r²SCAN+rVV10 can choose the wrong magnetic order, or give one to a crystal that really has none."], "caution": "Some of these results are doubtful; see the notes after them.", "structure": {"cell": {"a": 7.072, "b": 12.284, "c": 7.259, "beta": 108.75}, "sites": [["Na", "4g", 0, 0.1676, 0], ["Mn", "2c", 0, 0, 0.5], ["Pa", "4h", 0, 0.3343, 0.5], ["Se", "4i", 0.2432, 0, 0.2735], ["Se", "8j", 0.24, 0.1645, 0.7302]], "relaxed_in": "r²SCAN+rVV10", "before_relaxation": {"source": "a calculated one from the Alexandria database", "space_group": "C2/m", "cell": {"a": 7.008, "b": 12.144, "c": 7.491, "beta": 107.65}, "sites": [["Na", "4g", 0, 0.1671, 0], ["Mn", "2c", 0, 0, 0.5], ["Pa", "4h", 0, 0.3373, 0.5], ["Se", "4i", 0.2431, 0, 0.2763], ["Se", "8j", 0.2372, 0.1662, 0.7225]]}}, "values": {"formation_energy_eV_per_atom": -1.426, "energy_above_hull_meV_per_atom": 54, "cohesive_energy_eV_per_atom": 4.67, "band_gap_eV": 0.6, "gap_is_direct": false, "least_direct_gap_eV": 0.62, "density_g_per_cm3": 5.77, "volume_Å3_per_atom": 27.14, "magnetic_order": "antiferromagnetic", "kind_of_order_is_decided_in_this_method": true, "net_moment_μB_per_formula_unit": 0.0, "formation_energy_with_spin_orbit_eV_per_atom": -1.424, "band_gap_with_spin_orbit_eV": 0.45, "dimensions_of_bonding": 3, "is_polar": false, "nearest_neighbours_Å": {"Mn–Se": 2.73, "Pa–Se": 2.85, "Na–Se": 2.98}, "neighbours": {"Na": "6 Se (2 at 2.98, 2 at 2.99 and 2 at 3.03 Å) [NaSe₆ octahedron, angles 83 to 96°]", "Mn": "6 Se (2 at 2.73 and 4 at 2.82 Å) [MnSe₆ octahedron]", "Pa": "6 Se (2 at 2.85, 2 at 2.86 and 2 at 2.87 Å) [PaSe₆ octahedron, angles 86 to 94°]", "Se1": "1 Mn at 2.73 Å, 2 Pa at 2.87 Å and 2 Na at 2.99 Å", "Se2": "1 Mn at 2.82 Å, 2 Pa at 2.85 and 2.86 Å and 2 Na at 2.98 and 3.03 Å"}, "lowest_mixture_of_other_formulas": [{"formula": "Na2PaSe3", "space_group": "C2/m", "share_of_atoms": 0.545, "formation_energy_eV_per_atom": -1.581, "structure_is_from": "OQMD"}, {"formula": "MnPaSe3", "space_group": "Cmcm", "share_of_atoms": 0.455, "formation_energy_eV_per_atom": -1.359, "structure_is_by_analogy": true}], "energy_above_that_mixture_meV_per_atom": 54}, "notes_on_the_results": {"notes": ["Through its 6 Se, Na shares edges with 3 Na, 2 Mn and 4 Pa, and corners with 2 Mn and 4 Pa. Through its 6 Se, Mn shares edges with 4 Na and 6 Pa, and corners with 4 Na. Through its 6 Se, Pa shares edges with 4 Na, 3 Mn and 3 Pa, and corners with 4 Na.", "The formation energy is relative to bcc Na, antiferromagnetic δ-Mn (lower in r²SCAN+rVV10 than its usual form), tetragonal Pa and trigonal Se.", "Spin–orbit coupling changes the gap by at most a third, and on average narrows the direct gaps by under a third of the least one, so the bands are taken not to be inverted by it. Its band edges weren't searched for again with spin–orbit coupling, so its gap with that may be too wide."]}, "run_times": {"relaxation_and_ground_state": ["The learned potential PET-OMat, first guess at the structure, which DFT may not use (11 atoms): 10 s on 4 vCPUs (AMD EPYC).", "r²SCAN+rVV10 single point (11 atoms, 32 k-points, spin-polarised): 39 s on 4 vCPUs (Intel Xeon).", "r²SCAN+rVV10 single point, 12 runs (spin-polarised): from 18 s (11 atoms, 180 k-points, light settings) to 1.8 min (22 atoms, 90 k-points) on 16 vCPUs, summing to 13 min.", "r²SCAN+rVV10 relaxation (11 atoms, 160 k-points, spin-polarised, 6 steps): 4.4 min on 16 vCPUs (Intel Xeon).", "r²SCAN+rVV10 single point, 10 runs (spin-polarised): from 31 s (11 atoms, 192 k-points, light settings) to 2.2 min (11 atoms, 288 k-points) on 16 vCPUs, summing to 10 min.", "r²SCAN+rVV10 relaxation, 3 runs (22 atoms, 32 k-points, spin-polarised): from 38 s (5 steps) to 1.9 min (6 steps) on 16 vCPUs (Intel Xeon), summing to 3.5 min.", "r²SCAN+rVV10 single point with band energies, 4 runs (22 atoms, spin-polarised): from 33 s (24 k-points, bands at 14 k-points) to 2.5 min (90 k-points, bands at 145 k-points) on 16 vCPUs (Intel Xeon), summing to 6.7 min.", "r²SCAN+rVV10+SOC single point with band energies (22 atoms, 24 k-points, bands at 14 k-points): 65 s on 16 vCPUs (AMD EPYC).", "Together these used 10 vCPU-hours."]}}